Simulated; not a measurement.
{"formula": "Ti2SbN", "space_group": "P6_3/mmc", "property": "Mössbauer parameters", "of": {"nucleus": "121Sb"}, "method": {"name": "r²SCAN", "program": "dft", "known_error": "In our tests its isomer shifts missed 16 measured ones by 0.5 mm/s on average, and its quadrupole couplings missed 83 measured ones of various elements, three of them Sb's, by 10% in the median."}, "notes": ["The parameters are for atoms at rest. Velocities are for the γ ray of 37.13 keV. The coupling is eQVzz, for the ground level's tabulated quadrupole moment Q of −543 mb (Stone, IAEA, INDC(NDS)-0833, 2021).", "The isomer shift is against InSb, from the density at the nucleus by a straight line that is fitted to the measured shifts of 16 sites. In our tests that line put InSb itself at +0.47 mm/s, and not at zero. How well it ranks similar crystals hasn't been tested.", "Spin–orbit coupling is left out, which can move the gradients at and beside Sb. In our tests it moved some heavy elements' by next to nothing, and Bi's in Bi₂Se₃ by over half."], "structure": {"cell": {"a": 3.255, "c": 12.647}, "sites": [["Ti", "4f", "1/3", "2/3", 0.5791], ["Sb", "2c", "1/3", "2/3", 0.25], ["N", "2a", 0, 0, 0]], "relaxed_in": "r²SCAN", "starting_structure": "a calculated one from the Open Quantum Materials Database"}, "values": {"sites": {"Sb": {"isomer_shift_mm_per_s": 0.23, "quadrupole_coupling_mm_per_s": 9.55, "Vzz_1e21_V_per_m2": -21.8, "asymmetry": 0, "Vzz_axis": "along c"}}}, "ground_state": {"method": "r²SCAN", "program": "dft", "energy_above_hull_meV_per_atom": 103, "magnetic_order": "none"}, "notes_on_the_results": {"notes": ["By Löwdin's projections, Sb's valence shell holds 1.62 s and 3.66 p electrons, of which the p orbital along the axis of Vzz holds 1.39 electrons, and the two across it 1.13 each on average. These counts move charge from anions to cations, so they compare only between sites with like neighbours, and to about 0.03 electron. In our tests such counts followed large changes of a gradient, but not always those of about 10%. In a few test crystals an s electron was worth about −19 mm/s of shift, and a p electron +1."]}, "run_times": {"this_property": ["r²SCAN single point with electric field gradients (8 atoms, 4,375 k-points): 8 s on 16 vCPUs (Intel Xeon).", "r²SCAN single point with electric field gradients (8 atoms, 1,815 k-points): 27 s on 4 vCPUs (Intel Xeon).", "r²SCAN single point (8 atoms, 900 k-points): 19 s on 4 vCPUs (Intel Xeon).", "Together these used 5.2 vCPU-minutes."]}}